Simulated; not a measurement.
{"formula": "CaLaF5", "space_group": "C2/c", "property": "spin–orbit splittings at the band edges", "method": {"name": "r²SCAN with spin–orbit coupling", "program": "dft", "known_error": "In our tests on 11 semiconductors with no atom heavier than tellurium, r²SCAN's split-off energies were typically 5% under the measured ones (in Carrier and Wei, arXiv:cond-mat/0403409), while its gaps are usually too narrow, and its spin splittings have had only one test against measurement (Sakano et al., arXiv:1205.3005)."}, "notes": ["The bands, and so the gap, were made self-consistent with spin–orbit coupling, with no atom moved.", "The crystal has an inversion, which with time reversal keeps every level twofold, so no band's spins are split.", "Coordinates of k are in the reciprocal axes of the conventional cell.", "The remaining notes are on the crystal's structure and ground state.", "The gap of a halide in r²SCAN is typically 25 to 35% too narrow, by our tests."], "structure": {"cell": {"a": 4.362, "b": 15.895, "c": 5.716, "beta": 93.58}, "sites": [["Ca", "4e", 0, 0.1854, 0.25], ["La", "4e", 0, 0.4209, 0.25], ["F", "4e", 0, 0.8647, 0.25], ["F", "8f", -0.0005, 0.3005, -0.0089], ["F", "8f", 0.2482, 0.4507, 0.624]], "relaxed_in": "r²SCAN", "starting_structure": "a guess, made by putting other elements into a structure that a learned potential had relaxed, and scaling its cell"}, "values": {"r²SCAN_gap_without_the_coupling_eV": 7.42, "r²SCAN_gap_with_the_coupling_eV": 7.38, "valence_top_at": "Γ", "conduction_bottom_at": "near k = (0.33, 0, 0.17)", "valence_spin_splitting_meV": 0, "valence_spin_splitting_coefficient_α_eV_Å": 0, "conduction_spin_splitting_meV": 0, "conduction_spin_splitting_coefficient_α_eV_Å": 0}, "ground_state": {"method": "r²SCAN", "program": "dft", "energy_above_hull_meV_per_atom": 142, "magnetic_order": "none"}, "notes_on_the_results": {"notes": ["Without the coupling, neither edge is a threefold level that lies clear of the other bands, so no split-off energy is given."]}, "run_times": {"this_property": ["r²SCAN+SOC single point with band energies (14 atoms, 48 k-points, with a search for the band edges over many further k-points): 17 s on 16 vCPUs (AMD EPYC)."]}}